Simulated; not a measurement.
{"formula": "BaAs2", "space_group": "Pc", "property": "spontaneous polarisation and its reversal", "method": {"name": "r²SCAN+rVV10, by the Berry phase along a path from a relaxed non-polar structure, at 0 K", "program": "The DFT code, with our own scripts for that structure, the path, the branch and the barrier", "known_error": "In our tests on 22 ferroelectric phases, the polarisation at 0 K was typically 28% from the one measured at finite temperature and usually too high, by half or more in all five with barriers under 5 meV per atom. At worst it was 6.6 times the measured one in SrBi₂Ta₂O₉ and 3.5 times in Sn₂P₂S₆, or 1.9 and 2.3 times other published values, which we took up only after seeing those misses. No measurement tests the barrier or the field."}, "notes": ["The polarisation is the change from the reference, a non-polar structure halfway to the reversed crystal, on the one branch that the Berry phase follows over 6 points of a path from there to the crystal, which are interpolated and not relaxed. It is the charge that this route carries, and one that moves other atoms, or turns whole molecules, can give another size or the opposite sign.", "The components add as vectors along the cell's oblique axes, and so aren't projections.", "The reference was relaxed with its symmetry held, and is given with its own axes, origin and order of sites.", "The reference is the top of the path. Another route could be easier.", "The ideal field comes from the path's steepest slope of the energy against the polarisation, with the whole crystal turning over at once. Real crystals switch at far lower fields, by moving the walls between domains, if they don't break down first.", "The search went on to far references, which take a large shear, or a shift of over 1.2 Å for some atom or 0.56 Å as a root mean square.", "Of four far references that were found, DFT was given only the two that a learned potential, PET-OMat, chose after relaxing each itself. No value here is the potential's."], "caution": "The crystal's structure or ground state is in some doubt; see the notes after the results.", "values": {"spontaneous_polarisation_μC_per_cm2": 2.5, "switching_barrier_upper_bound_meV_per_atom": 4.0, "polar_well_depth_upper_bound_meV_per_atom": 4.0, "ideal_switching_field_upper_bound_MV_per_cm": 13.9, "its_components_along_the_axes_μC_per_cm2": {"a": 2.4, "c": -0.1}, "quanta_between_branches_μC_per_cm2": {"a": 19.9, "c": 24.5}, "shifts_along_the_polarisation_Å": {"Ba1": 0.05, "Ba2": 0.24, "Ba3": 0.06, "As1": 0.2, "As2": 0.1, "As3": -0.1, "As4": -0.05, "As5": 0.03, "As6": -0.18}, "reference_band_gap_eV": 0.61, "reference_energy_above_the_crystal_meV_per_atom": 4.0, "reference_structure": {"space_group": "P2_1/c", "cell": {"a": 6.604, "b": 12.641, "c": 8.101, "beta": 127.41}, "sites": [["Ba", "2a", 0, 0, 0], ["Ba", "4e", 0.2786, 0.1678, 0.6734], ["As", "4e", 0.1594, 0.7013, 0.3403], ["As", "4e", 0.3222, 0.6194, 0.9586], ["As", "4e", 0.4427, 0.5959, 0.3133]]}}, "structure": {"cell": {"a": 6.58, "b": 12.606, "c": 8.099, "beta": 127.96}, "sites": [["Ba", "2a", 0, 0.0771, 0], ["Ba", "2a", 0.2791, 0.2741, 0.5697], ["Ba", "2a", 0.5516, 0.4163, 0.2027], ["As", "2a", 0.1051, 0.4885, 0.2394], ["As", "2a", 0.4305, 0.0777, 0.9055], ["As", "2a", 0.5727, 0.1083, 0.4622], ["As", "2a", 0.7189, 0.155, 0.2526], ["As", "2a", 0.8529, 0.3439, 1.0026], ["As", "2a", 0.898, 0.3467, 0.7138]], "relaxed_in": "r²SCAN+rVV10", "starting_structure": "a measured one from the Crystallography Open Database"}, "ground_state": {"method": "r²SCAN+rVV10", "program": "dft", "energy_above_hull_meV_per_atom": 0, "magnetic_order": "none"}, "notes_on_the_results": {"notes": ["The shifts of the crystal's sites run from the reference to the crystal, and are measured from the mean of the As atoms. The largest shift in any direction is 0.56 Å, of As.", "The path has a gap at every point that was calculated.", "A far one, in space group P-1, lies 96.6 meV per atom above the crystal. It gives no polarisation, since it has no gap, or one under 0.15 eV, in r²SCAN+rVV10 (whose gaps are usually too narrow).", "A far one, in space group P2/c, lies 238 meV per atom above the crystal. It gives no polarisation, since it has no gap, or one under 0.15 eV, in r²SCAN+rVV10 (whose gaps are usually too narrow).", "The remaining notes are on the crystal's structure and ground state.", "At its size, the gap in r²SCAN+rVV10 is typically 20 to 40% too narrow, by our tests, and can be under half the real one."]}, "run_times": {"this_property": ["r²SCAN+rVV10 relaxation, 5 runs (18 atoms): from 23 s (72 k-points, 4 steps) to 44 s (40 k-points, 14 steps) on 16 vCPUs (AMD EPYC), summing to 2.4 min.", "r²SCAN+rVV10 single point, 3 runs (18 atoms): from 16 s (80 k-points) to 33 s (192 k-points) on 16 vCPUs (AMD EPYC), summing to 71 s.", "r²SCAN+rVV10 single point with band energies, 2 runs (18 atoms, 48 k-points): 11 s (bands at 15 k-points) and 44 s (bands at 108 k-points) on 16 vCPUs (AMD EPYC).", "r²SCAN+rVV10 single point with Berry-phase polarisation, 6 runs (18 atoms, 48 k-points): 70 to 91 s each on 16 vCPUs (AMD EPYC), summing to 8.0 min.", "The learned potential PET-OMat, screening of polarisation-switching paths (18 atoms, 4 paths): 2.2 min on 4 vCPUs (AMD EPYC).", "Together these used 3.5 vCPU-hours."]}}